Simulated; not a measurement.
{"formula": "PtGa2Cl8", "space_group": "C2/m", "property": "band gap", "method": {"name": "HSE06, without phonons or spin–orbit coupling, but for the values that name the coupling", "program": "dft", "known_error": ""}, "notes": ["If this gap lies between the filled and the empty d levels of Pt, excitations within that shell can absorb light far below it.", "The change that spin–orbit coupling makes to the gap is from HSE06 made self-consistent with it.", "Coordinates of k are in the reciprocal axes of the conventional cell."], "caution": "The crystal's structure or ground state is in some doubt; see the notes after the results.", "values": {"band_gap_eV": 3.8, "gap_type": "indirect, but nearly direct", "valence_top_at": "zone-boundary point k = (0.5, 0.5, −0.5)", "conduction_bottom_at": "zone-boundary point k = (0.5, 0.5, 0)", "least_direct_gap_eV": 3.81, "least_direct_gap_at": "zone-boundary point k = (0.5, 0.5, 0)", "band_gap_with_spin_orbit_eV": 3.59, "least_direct_gap_with_spin_orbit_eV": 3.61}, "structure": {"cell": {"a": 11.807, "b": 7.044, "c": 7.044, "beta": 94.96}, "sites": [["Pt", "2a", 0, 0, 0], ["Ga", "4i", 0.2205, 0, 0.3218], ["Cl", "4i", 0.1685, 0, 0.6051], ["Cl", "4i", 0.3971, 0, 0.292], ["Cl", "8j", 0.1218, 0.2247, 0.1416]], "relaxed_in": "r²SCAN+rVV10", "starting_structure": "a calculated one from the Open Quantum Materials Database"}, "ground_state": {"method": "r²SCAN+rVV10", "program": "dft", "energy_above_hull_meV_per_atom": 19, "band_gap_eV": 2.49, "band_gap_with_spin_orbit_eV": 2.27, "magnetic_order": "none"}, "notes_on_the_results": {"notes": ["The remaining notes are on the crystal's structure and ground state.", "Learned potentials relaxed some other structures of this formula and put them higher, and DFT didn't calculate them, so one may still be lower."]}, "run_times": {"this_property": ["HSE06 single point with band energies, 2 runs (11 atoms, bands at 3 k-points): 29 s (18 k-points) and 40 s (36 k-points) on 16 vCPUs (Intel Xeon).", "HSE06+SOC single point with band energies (11 atoms, 18 k-points, bands at 3 k-points): 2.3 min on 16 vCPUs (Intel Xeon).", "Together these used 55 vCPU-minutes."]}}